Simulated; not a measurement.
{"formula": "Cs3NaCa2F9", "space_group": "P-3m1", "property": "magnetic ordering temperature, exchange couplings and magnons", "method": {"name": "r²SCAN linear response, with a classical Monte Carlo", "program": "The DFT code and UppASD 6.0.2"}, "notes": ["These values belong to the calculated collinear order, which may well not be the real one, and another order would have others.", "The spins are turned slightly, with all the electrons free to relax, and the energy is mapped on E = −Σ J e·e over pairs of unit vectors, so a positive J favours parallel spins.", "The Curie–Weiss temperature is much rougher than an ordering temperature, and can have the wrong sign where couplings compete.", "A coupling's neighbours are the number of such pairs that an atom of its first site has, on average.", "An element's sites are numbered as they come in the structure.", "The remaining notes are on the crystal's structure and ground state.", "r²SCAN can give a metal moments that are too large, or that the real one lacks, and can choose the wrong order."], "caution": "Some of these results are doubtful; see the notes after them.", "values": {"curie_temperature_K": 48, "mean_field_temperature_K": 66, "curie_weiss_temperature_K": 66, "model_keeps_the_order": true, "magnon_bandwidth_meV": 332, "spin_wave_stiffness_meV_Å2": 475, "exchange_stiffness_pJ_per_m": 0.69, "mean_spins_with_what_they_induce_μB": {"F2": 0.17}, "chief_couplings": [{"pair": "F2–F2", "distance_Å": 3.13, "neighbours": 2, "J_meV": 3.69}, {"pair": "F2–F2", "distance_Å": 3.23, "neighbours": 2, "J_meV": 2.44}, {"pair": "F2–F2", "distance_Å": 3.27, "neighbours": 2, "J_meV": 1.21}, {"pair": "F2–F2", "distance_Å": 4.6, "neighbours": 1, "J_meV": -0.29}, {"pair": "F2–F2", "distance_Å": 5.51, "neighbours": 4, "J_meV": -0.33}, {"pair": "F2–F2", "distance_Å": 6.37, "neighbours": 2, "J_meV": 0.7}, {"pair": "F2–F2", "distance_Å": 6.37, "neighbours": 6, "J_meV": 0.36}, {"pair": "F2–F2", "distance_Å": 6.42, "neighbours": 1, "J_meV": 0.34}]}, "structure": {"cell": {"a": 6.365, "c": 7.907}, "sites": [["Cs", "1a", 0, 0, 0], ["Cs", "2d", "1/3", "2/3", 0.344], ["Na", "1b", 0, 0, 0.5], ["Ca", "2d", "1/3", "2/3", 0.8389], ["F", "3e", 0.5, 0, 0], ["F", "6i", 0.1694, 0.8306, 0.6699]], "relaxed_in": "r²SCAN", "starting_structure": "a calculated one from the Alexandria database"}, "ground_state": {"method": "r²SCAN", "program": "dft", "energy_above_hull_meV_per_atom": 50, "magnetic_order": "ferromagnetic", "kind_of_order_is_decided_in_this_method": false}, "notes_on_the_results": {"notes": ["No d or f shell in it has a moment of over 0.25 μB, so the model takes the atoms with the largest moments for its spins. Such moments needn't act as rigid spins, so its temperatures may be far off.", "An oxide or a halide without a gap is often a false metal, whose couplings can be far from the real crystal's.", "In this calculation it is a metal.", "All of one atom's couplings add up to: F2 +17.2 meV. The model fades them out between 12 and 24 Å, and each sum is of the faded ones, though the chief couplings are given whole.", "In the model this order is stable against every small turn, so no spiral, canting or other order lies lower.", "Moments this small change their size as they turn, which the model leaves out, so the temperatures may be wrong by a factor of two or more.", "The magnons are from linear spin-wave theory without anisotropy. Their stiffness is the geometric mean of three principal values that run from 250 to 650 meV Å². The higher magnons would be broadened by the electrons' spin flips. The model holds these small moments at a fixed size, so its magnons may be far off.", "The response is on a k-mesh of 448 points, with a smearing of 0.1 eV.", "A metal's distant couplings converge slowly. In our test on 142 metals of up to 16 atoms, by the force theorem, a k-mesh 1.5 times as fine, with the couplings faded out by 36 Å, changed the mean-field temperature by a median 1%. It changed those stiffnesses and magnon speeds that we would give as values by a median 3%, and one in ten by over 14%, and it reversed the order's stability against small turns in 9 of the metals.", "The remaining notes are on the crystal's structure and ground state.", "The magnetic order is undecided, since the lowest states are too close to rank with confidence.", "The ground state's Fermi level lies less than 0.1 eV below a gap of about 8.0 eV, with 1 hole between them for every 15 atoms. The crystal's carriers and moments are those of holes in its anions' p bands. A functional without exact exchange spreads such holes too far, and so can a hybrid on the same symmetric structure. A real crystal would probably trap them, on single anions or in bonds between two, and not be a magnetic metal."]}, "run_times": {"this_property": ["r²SCAN single point (15 atoms, 72 k-points, spin-polarised, light settings): 18 s on 4 vCPUs (Intel Xeon).", "r²SCAN single point with exchange couplings (15 atoms, 448 k-points, spin-polarised): 8.3 min on 16 vCPUs (Intel Xeon).", "UppASD, classical Heisenberg Monte Carlo temperature scan with the model's ground state and spin waves (6 spins and 3,729 couplings per cell, supercells of some thousands of spins): 3.2 min on 2 vCPUs (AMD EPYC).", "Together these used 2.4 vCPU-hours."]}}